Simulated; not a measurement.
{"formula": "Ta2VRu", "space_group": "P4/mmm", "property": "plasma frequency and Fermi velocity", "method": {"name": "r²SCAN", "program": "The DFT code and BoltzTraP2 26.3.1", "known_error": "In our tests on 28 metals, its plasma frequencies missed the measured ones by 13% in the median and were mostly too high, most of all in the magnets Fe and FeSn, at 1.7 and 2.6 times the measured."}, "notes": ["BoltzTraP2 interpolated the bands from 315 irreducible k-points. The sums over the Fermi surface are at 300 K, without spin–orbit coupling. The plasma frequency is Drude's, unscreened. All electrons are taken to have one mean free path λ, which isn't calculated. Correlations that make electrons heavier are left out."], "structure": {"cell": {"a": 4.457, "c": 3.132}, "sites": [["Ta", "2e", 0, 0.5, 0.5], ["V", "1a", 0, 0, 0], ["Ru", "1c", 0.5, 0.5, 0]], "relaxed_in": "r²SCAN", "starting_structure": "a calculated one from the Open Quantum Materials Database"}, "values": {"plasma_frequency_eV": 4.92, "rms_fermi_velocity_1e5_m_per_s": 5.51, "resistivity_times_mean_free_path_1e-16_ohm_m2": 11.9, "lowest_plasma_frequency_eV": 4.89, "highest_plasma_frequency_eV": 4.98, "resistivity_times_mean_free_path_along_best_axis_1e-16_ohm_m2": 11.9, "resistivity_times_mean_free_path_along_worst_axis_1e-16_ohm_m2": 11.9}, "ground_state": {"method": "r²SCAN", "program": "dft", "energy_above_hull_meV_per_atom": 14, "magnetic_order": "none"}, "notes_on_the_results": {"notes": ["The plasma frequency is 4.89 eV in the ab plane and 4.98 along c, with a root mean square of 4.92. On their own k-mesh, these sums have 0.48 states per eV and atom at the Fermi level.", "The remaining notes are on the crystal's structure and ground state.", "The crystal lies 14 meV per atom above another structure of this formula, one from OQMD in space group P4/mmm too but with its atoms arranged differently."]}, "run_times": {"this_property": ["r²SCAN single point with band energies, 3 runs (4 atoms, 686 k-points): from 11 s (bands at 315 k-points) to 19 s (bands at 320 k-points) on 4 vCPUs (Intel Xeon), summing to 44 s.", "BoltzTraP2, band interpolation and Boltzmann transport, 2 runs (4 atoms, 5 bands): 8 s (125 irreducible k-points) and 9 s (315 irreducible k-points) on 4 vCPUs (AMD EPYC).", "Together these used 4.1 vCPU-minutes."]}}